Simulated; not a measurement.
{"formula": "Na4CrIr3S8", "space_group": "R-3m", "property": "altermagnetism and spin splitting", "method": {"name": "r²SCAN", "program": "dft", "known_error": "Its classing of a given order agreed with a second analysis for all 137 antiferromagnets in our tests, so it is as sure as the calculated order and structure."}, "notes": ["These values belong to the calculated collinear order, which may well not be the real one, and another order would have others.", "The values leave out spin–orbit coupling.", "The remaining notes are on the crystal's structure and ground state.", "A non-collinear magnetic order, of which none was calculated, may be lower.", "r²SCAN can choose the wrong magnetic order, or give one to a crystal that really has none."], "caution": "The crystal's structure or ground state is in some doubt; see the notes after the results.", "structure": {"cell": {"a": 7.235, "c": 18.867}, "sites": [["Na", "3a", 0, 0, 0], ["Na", "9e", 0.5, 0, 0], ["Cr", "3b", 0, 0, 0.5], ["Ir", "9d", 0.5, 0, 0.5], ["S", "6c", 0, 0, 0.2287], ["S", "18h", 0.1647, 0.8353, 0.1018]], "relaxed_in": "r²SCAN", "starting_structure": "a calculated one from the Alexandria database"}, "values": {"is_altermagnet": false, "largest_spin_moment_within_a_sphere_μB": 2.8}, "ground_state": {"method": "r²SCAN", "program": "dft", "energy_above_hull_meV_per_atom": 28, "magnetic_order": "antiferromagnetic"}, "notes_on_the_results": {"notes": ["In the calculated order, spins are opposed in 2/3 of the Cr–Cr pairs at 7.23 Å and in 2/3 at 7.55 Å. The real crystal's pattern can be another.", "It isn't an altermagnet, since a translation takes one spin's atoms to the other's, which makes the two spins' bands the same at every k-point. None of the orders that were searched is one.", "The remaining notes are on the crystal's structure and ground state.", "Without a U, the gap in r²SCAN of a compound with moments on an open d shell can be several times too narrow."]}}